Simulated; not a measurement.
{"property": "hyperfine couplings of a paramagnetic defect, as ESR and ENDOR would see them", "host": "cubic BN", "formula": "BN", "defect": "O on a site of N next to S on a site of N", "symbol": "O_N–S_N", "charge": 1, "spin_S": "1/2", "method": "Every coupling is calculated by DFT, and not measured, in the plane-wave PAW program VASP 6.6.1 (a patched build), with the tensors as in Szász, Hornos, Marsman and Gali (Phys. Rev. B 88, 075202). Each is under its method's name: the screened hybrid HSE06; DD-PBE0, an unscreened hybrid with a share of 1/ε∞ = 0.224 of exact exchange (with ε∞ from r²SCAN in our DFT code); the meta-GGA r²SCAN; or the GGA PBEsol. With less exact exchange a trapped carrier tends to spread further. The cell has 216 sites, on r²SCAN's lattice from our DFT code, with the Γ point alone, a cutoff of 400 eV and the PAW files B, N, O and S_GW. The starting structure and the spin came from an earlier search over sites, shapes and spins, in r²SCAN and HSE06 in our DFT code. HSE06 relaxed it at that spin, aiming at forces under 0.05 eV/Å. Each method was then made self-consistent at that one structure and spin, from HSE06's orbitals. The contact term includes VASP's perturbative term for the core's polarisation at B, N and O, which VASP finds with a GGA's potential in every method. It leaves out the frozen core's polarisation at S. The calculation is scalar-relativistic, with no spin–orbit coupling, and so has no g shift and no orbital term. It has no vibrations either. Nuclear spins, moments and abundances are from EasySpin's table, after Stone (IAEA INDC(NDS)-0658 and 0650).", "lab_check": "For nuclei other than transition-metal guests' own, the method passed its check against 73 measured couplings of 45 centres: HSE06's median error in a coupling's size was 7%, with 65 within 30%. DD-PBE0's was 7%, r²SCAN's 10% and PBEsol's 19%. HSE06's median error in 16 measured quadrupole couplings' sizes was 8%, and 58 of 71 centres had the point group of their source's model. Signs weren't checked, and many of the measured values were read from abstracts or from others' tables. Another 8 measured centres have no finished calculation.", "known_error": "In tests in HSE06 on a few centres, the largest coupling of the atom with the most spin changed by up to 7% in a cell twice as large (5 centres, in SiC, AlN, Si₃N₄ and HfO₂), by up to 3% with a higher cutoff and finer grids (9 centres), and by under 1% when relaxed further (10). In the first two of those tests, weaker couplings changed by up to 11% and 6%. All of those were at the Γ point. For five more centres in smaller cells of InGaZnO₄, In₂O₃ and ZnO, three of them at a mean-value point, the higher cutoff and finer grids changed none by over 4%. In narrower gaps the spin reaches further, and the errors are larger: for Se⁺ in Si, in PBEsol, 512 sites on a mesh changed the nearest Si's coupling by about 20%, and a weaker one by over a factor of two. Each PAW file was tested on a few small radicals or free ions, against all-electron X2C in PySCF in the same functional, with the coupling's operator by our own code. Each isotope below has VASP's error in a for the worst test with s-like spin, and for the worst with pure p or d spin, whose a comes from polarisation alone, where there was such a test. Those errors are percentages of the all-electron HSE06 value, and a positive one lies on the side away from zero. With p or d spin, much of r²SCAN's and PBEsol's difference from HSE06 in a is this error in the core's treatment, so b and the atoms' spins compare the functionals more fairly. The field gradients weren't tested in that way. Quadrupole couplings of B, Zn, Ga, Ge and In may be somewhat off. Searching 61 defects again, with three times the random moves, found a lower state at 7 of their 183 stable charges (4%).", "definitions": "Couplings are for H = S·A·I, with the state's whole spin S, and include the sign of the isotope's magnetic moment. The isotropic part a is the contact term. The axial part b is half of the dipolar principal value of largest size, so an axial tensor has a + 2b along its axis and a − b across it. At g = 2, 28.0 MHz splits a line by 1 mT. Vzz is the electric field gradient's principal value of largest size, and η is |Vxx − Vyy|/|Vzz|. In the methods other than HSE06, b and Vzz are from the principal values whose axes lie nearest to HSE06's. An atom's spin is the net spin, in electrons, of all the space that is nearer to it than to any other atom, so a vacancy's is shared among its neighbours. The parts by angular momentum are those within its PAW sphere, which misses much of a diffuse orbital and can take in some of a neighbour's. Places are in Å from the defect's middle. They and the axes are in the Cartesian frame of the primitive cell below. A small v is a vacancy.", "notes": ["In the search this charge was never the lowest, at any Fermi level in the gap, so it would be seen only out of equilibrium, as after light or irradiation."], "structure_in_HSE06": {"in_words": "One O lies on a 4-fold site of N, with 3 B at 1.54 to 1.55 Å. One S lies on a 4-fold site of N, with 4 B at 1.70 to 1.79 Å. Those two atoms are 2.74 Å apart.", "atoms_as_element_x_y_z_spin": ["O 0.97 -0.09 -0.97 0.08", "S -0.97 0.09 0.97 0.06", "B 1.79 -0.89 0.06 0.01", "B -0.06 -0.89 -1.79 0.01", "B 1.78 0.96 -1.78 0.01", "B -0.14 1.33 0.14 0.45", "B -2.01 1.08 2.01 0.04", "B 0.06 -0.96 1.99 0.02", "B -1.99 -0.96 -0.06 0.02"]}, "spin_on_all_atoms_by_element": {"HSE06": {"B": 0.74, "N": 0.12, "O": 0.08, "S": 0.06}, "DD-PBE0": {"B": 0.74, "N": 0.12, "O": 0.08, "S": 0.06}, "r²SCAN": {"B": 0.76, "N": 0.11, "O": 0.08, "S": 0.05}, "PBEsol": {"B": 0.71, "N": 0.16, "O": 0.07, "S": 0.06}}, "isotopes": {"¹⁷O": {"I": "5/2", "γ/2π_MHz/T": -5.774, "Q_barn": -0.0256, "natural_abundance_percent": 0.038, "tests_on_radicals": {"with s-like spin": {"all_electron_a_in_HSE06_MHz": -275, "VASP's_error_percent": {"HSE06": 3, "r²SCAN": 15, "PBEsol": 6}}, "with pure p spin": {"all_electron_a_in_HSE06_MHz": -58.8, "VASP's_error_percent": {"HSE06": 5, "r²SCAN": 69, "PBEsol": 19}}, "VASP's_error_in_b_in_HSE06_percent": 2}}, "³³S": {"I": "3/2", "γ/2π_MHz/T": 3.272, "Q_barn": -0.0678, "natural_abundance_percent": 0.76, "tests_on_radicals": {"with s-like spin": {"all_electron_a_in_HSE06_MHz": 230, "VASP's_error_percent": {"HSE06": 1, "r²SCAN": -3, "PBEsol": 3}}, "with pure p spin": {"all_electron_a_in_HSE06_MHz": 34.3, "VASP's_error_percent": {"HSE06": -1, "r²SCAN": -18, "PBEsol": 18}}, "VASP's_error_in_b_in_HSE06_percent": 0}}, "¹¹B": {"I": "3/2", "γ/2π_MHz/T": 13.663, "Q_barn": 0.04059, "natural_abundance_percent": 80.1, "tests_on_radicals": {"with s-like spin": {"all_electron_a_in_HSE06_MHz": 375, "VASP's_error_percent": {"HSE06": 1, "r²SCAN": 2, "PBEsol": 4}}, "with pure p spin": {"all_electron_a_in_HSE06_MHz": -22.0, "VASP's_error_percent": {"HSE06": 99, "r²SCAN": -81, "PBEsol": 5}}, "VASP's_error_in_b_in_HSE06_percent": 2}}, "¹⁴N": {"I": "1", "γ/2π_MHz/T": 3.078, "Q_barn": 0.02044, "natural_abundance_percent": 99.632, "tests_on_radicals": {"with s-like spin": {"all_electron_a_in_HSE06_MHz": 127, "VASP's_error_percent": {"HSE06": 2, "r²SCAN": 13, "PBEsol": 5}}, "with pure p spin": {"all_electron_a_in_HSE06_MHz": 26.2, "VASP's_error_percent": {"HSE06": 6, "r²SCAN": 67, "PBEsol": 22}}, "VASP's_error_in_b_in_HSE06_percent": 3}}}, "about_the_shells": "No symmetry was imposed on the runs. The approximate point group has those of the crystal's operations that keep the nearby atoms within 0.07 Å (0.2 Å in a flexible network, if its bonds match), and the main spins and their couplings within 15%, in HSE06 or on a mesh if one was run. Spins and tensors are averaged over it, since the supercell and its k-point often have less symmetry than the defect. Where they split like nuclei by more than that, the group found is too low. A shell is the nuclei of one element that lie about as far from the defect's middle and whose principal values match within about 5% of the largest, by symmetry or by chance. Its values are their mean, and its place, neighbours and axis are those of one of them. Only the defect's own atoms, those with the most spin and the most strongly coupled are given, and none that lies nearly as close to the defect's image in the next cell. The values are for one frozen structure, whose spin can be gathered on fewer atoms than ESR finds. A real centre that hops or tunnels between like distortions shows their average, and one on another of the host's sites may differ.", "approximate_point_group": "Cs", "shells": [{"nucleus": "¹⁷O", "count": 1, "role": "the defect's own", "place_Å": "0.97 -0.09 -0.97", "from_the_nearest_atom_with_the_most_spin_Å": 2.11, "neighbours": "3 B at 1.54 to 1.55 Å", "spin_on_each_atom": {"HSE06": 0.079, "DD-PBE0": 0.079, "r²SCAN": 0.076, "PBEsol": 0.071}, "spin_in_its_sphere_in_HSE06": {"s": 0.02, "p": 0.043}, "isotropic_a_MHz": {"HSE06": -204, "DD-PBE0": -204, "r²SCAN": -200, "PBEsol": -199}, "core's_part_of_a_in_HSE06_MHz": 4.25, "axial_b_MHz": {"HSE06": -9.67, "DD-PBE0": -9.63, "r²SCAN": -9.51, "PBEsol": -7.95}, "principal_values_in_HSE06_MHz": [-224, -195, -194], "axis_of_b_in_HSE06": "-0.57 0.59 0.57", "quadrupole_coupling_eQVzz/h_MHz": {"HSE06": 7.15, "DD-PBE0": 7.13, "r²SCAN": 6.96, "PBEsol": 6.26}, "η_in_HSE06": 0.01}, {"nucleus": "³³S", "count": 1, "role": "the defect's own", "place_Å": "-0.97 0.09 0.97", "from_the_nearest_atom_with_the_most_spin_Å": 1.7, "neighbours": "4 B at 1.70 to 1.79 Å", "spin_on_each_atom": {"HSE06": 0.06, "DD-PBE0": 0.06, "r²SCAN": 0.053, "PBEsol": 0.058}, "spin_in_its_sphere_in_HSE06": {"s": -0.003, "p": -0.017, "d": 0.061}, "isotropic_a_MHz": {"HSE06": -14.3, "DD-PBE0": -13.9, "r²SCAN": -15.4, "PBEsol": -4.59}, "axial_b_MHz": {"HSE06": -0.76, "DD-PBE0": -0.76, "r²SCAN": -0.98, "PBEsol": -0.51}, "principal_values_in_HSE06_MHz": [-15.9, -13.6, -13.5], "axis_of_b_in_HSE06": "0.39 0.84 -0.39", "quadrupole_coupling_eQVzz/h_MHz": {"HSE06": -1.47, "DD-PBE0": -1.49, "r²SCAN": -1.58, "PBEsol": -1.64}, "η_in_HSE06": 0.05}, {"nucleus": "¹¹B", "count": 1, "role": "the one with the most spin in HSE06", "place_Å": "-0.14 1.33 0.14", "neighbours": "2 N at 1.47 Å and 1 S at 1.70 Å", "spin_on_each_atom": {"HSE06": 0.449, "DD-PBE0": 0.447, "r²SCAN": 0.454, "PBEsol": 0.357}, "spin_in_its_sphere_in_HSE06": {"s": 0.025, "p": 0.292}, "isotropic_a_MHz": {"HSE06": 60.8, "DD-PBE0": 59.8, "r²SCAN": 98.7, "PBEsol": 35.7}, "core's_part_of_a_in_HSE06_MHz": -59.1, "axial_b_MHz": {"HSE06": 38.3, "DD-PBE0": 38.2, "r²SCAN": 39.8, "PBEsol": 30.7}, "principal_values_in_HSE06_MHz": [137, 24.0, 21.0], "axis_of_b_in_HSE06": "0.61 -0.50 -0.61", "quadrupole_coupling_eQVzz/h_MHz": {"HSE06": -0.88, "DD-PBE0": -0.88, "r²SCAN": -0.81, "PBEsol": -1.11}, "η_in_HSE06": 0.78}, {"nucleus": "¹¹B", "count": 1, "place_Å": "-2.01 1.08 2.01", "from_the_nearest_atom_with_the_most_spin_Å": 2.66, "neighbours": "3 N at 1.53 to 1.54 Å and 1 S at 1.78 Å", "spin_on_each_atom": {"HSE06": 0.04, "DD-PBE0": 0.04, "r²SCAN": 0.038, "PBEsol": 0.033}, "spin_in_its_sphere_in_HSE06": {"s": 0.005, "p": 0.014}, "isotropic_a_MHz": {"HSE06": 26.3, "DD-PBE0": 26.0, "r²SCAN": 27.0, "PBEsol": 19.6}, "core's_part_of_a_in_HSE06_MHz": -1.99, "axial_b_MHz": {"HSE06": 2.57, "DD-PBE0": 2.55, "r²SCAN": 2.56, "PBEsol": 1.9}, "principal_values_in_HSE06_MHz": [31.4, 24.1, 23.3], "axis_of_b_in_HSE06": "-0.49 0.72 0.49", "quadrupole_coupling_eQVzz/h_MHz": {"HSE06": 0.79, "DD-PBE0": 0.79, "r²SCAN": 0.79, "PBEsol": 0.81}, "η_in_HSE06": 0.22}, {"nucleus": "¹¹B", "count": 2, "place_Å": "-0.08 2.81 1.90", "from_the_nearest_atom_with_the_most_spin_Å": 2.3, "neighbours": "4 N at 1.55 to 1.58 Å", "spin_on_each_atom": {"HSE06": 0.024, "DD-PBE0": 0.024, "r²SCAN": 0.022, "PBEsol": 0.022}, "spin_in_its_sphere_in_HSE06": {"s": 0.002, "p": 0.004}, "isotropic_a_MHz": {"HSE06": 13.4, "DD-PBE0": 13.3, "r²SCAN": 14.2, "PBEsol": 10.8}, "core's_part_of_a_in_HSE06_MHz": -0.37, "axial_b_MHz": {"HSE06": -0.96, "DD-PBE0": -0.96, "r²SCAN": -0.9, "PBEsol": -0.88}, "principal_values_in_HSE06_MHz": [15.0, 13.8, 11.5], "axis_of_b_in_HSE06": "-0.04 0.73 -0.69", "quadrupole_coupling_eQVzz/h_MHz": {"HSE06": -0.36, "DD-PBE0": -0.36, "r²SCAN": -0.37, "PBEsol": -0.38}, "η_in_HSE06": 0.28}, {"nucleus": "¹⁴N", "count": 1, "place_Å": "-2.82 0.07 2.82", "from_the_nearest_atom_with_the_most_spin_Å": 4.0, "neighbours": "4 B at 1.53 to 1.58 Å", "spin_on_each_atom": {"HSE06": 0.013, "DD-PBE0": 0.013, "r²SCAN": 0.013, "PBEsol": 0.012}, "spin_in_its_sphere_in_HSE06": {"s": 0.003, "p": 0.006}, "isotropic_a_MHz": {"HSE06": 11.4, "DD-PBE0": 11.4, "r²SCAN": 12.1, "PBEsol": 13.3}, "core's_part_of_a_in_HSE06_MHz": -0.27, "axial_b_MHz": {"HSE06": 0.56, "DD-PBE0": 0.56, "r²SCAN": 0.57, "PBEsol": 0.47}, "principal_values_in_HSE06_MHz": [12.5, 10.8, 10.8], "axis_of_b_in_HSE06": "0.69 0.21 -0.69", "quadrupole_coupling_eQVzz/h_MHz": {"HSE06": -0.43, "DD-PBE0": -0.43, "r²SCAN": -0.42, "PBEsol": -0.38}, "η_in_HSE06": 0.97}, {"nucleus": "¹⁴N", "count": 2, "place_Å": "0.83 3.69 2.80", "from_the_nearest_atom_with_the_most_spin_Å": 3.68, "neighbours": "4 B at 1.55 to 1.57 Å", "spin_on_each_atom": {"HSE06": 0.009, "DD-PBE0": 0.009, "r²SCAN": 0.009, "PBEsol": 0.008}, "spin_in_its_sphere_in_HSE06": {"s": 0.003, "p": 0.004}, "isotropic_a_MHz": {"HSE06": 9.39, "DD-PBE0": 9.42, "r²SCAN": 9.85, "PBEsol": 11.3}, "core's_part_of_a_in_HSE06_MHz": -0.14, "axial_b_MHz": {"HSE06": 0.39, "DD-PBE0": 0.39, "r²SCAN": 0.38, "PBEsol": 0.32}, "principal_values_in_HSE06_MHz": [10.2, 9.01, 9.0], "axis_of_b_in_HSE06": "0.38 0.64 0.66", "quadrupole_coupling_eQVzz/h_MHz": {"HSE06": -0.18, "DD-PBE0": -0.18, "r²SCAN": -0.17, "PBEsol": -0.14}, "η_in_HSE06": 0.22}, {"nucleus": "¹¹B", "count": 2, "place_Å": "0.06 -0.96 1.99", "from_the_nearest_atom_with_the_most_spin_Å": 2.95, "neighbours": "3 N at 1.53 to 1.54 Å and 1 S at 1.79 Å", "spin_on_each_atom": {"HSE06": 0.019, "DD-PBE0": 0.019, "r²SCAN": 0.019, "PBEsol": 0.018}, "spin_in_its_sphere_in_HSE06": {"s": 0.002, "p": 0.01}, "isotropic_a_MHz": {"HSE06": 6.52, "DD-PBE0": 6.42, "r²SCAN": 8.24, "PBEsol": 4.07}, "core's_part_of_a_in_HSE06_MHz": -1.83, "axial_b_MHz": {"HSE06": 1.67, "DD-PBE0": 1.67, "r²SCAN": 1.79, "PBEsol": 1.52}, "principal_values_in_HSE06_MHz": [9.86, 5.22, 4.49], "axis_of_b_in_HSE06": "0.60 -0.33 0.73", "quadrupole_coupling_eQVzz/h_MHz": {"HSE06": 0.9, "DD-PBE0": 0.9, "r²SCAN": 0.89, "PBEsol": 0.88}, "η_in_HSE06": 0.11}], "agreement_between_methods": {"about": "Each is against HSE06. The overlap is 1 − Σ|s − s′|/Σ(|s| + |s′|) over all atoms, and is 1 where their spins are the same. The counts and the mean are over the shells above that have a principal value of 5 MHz or more in HSE06, and the mean is of the changes' sizes, in the principal value whose axis lies nearest to that of HSE06's largest. DD-PBE0 has nearly HSE06's share of exact exchange in this host, so their agreement is little test.", "DD-PBE0": {"overlap_of_the_atoms'_spins": 1.0, "shells_with_the_same_sign_of_a": "8 of 8", "same_strongest_shell": true, "mean_change_in_the_largest_principal_value_percent": 1}, "r²SCAN": {"overlap_of_the_atoms'_spins": 0.98, "shells_with_the_same_sign_of_a": "8 of 8", "same_strongest_shell": true, "mean_change_in_the_largest_principal_value_percent": 10}, "PBEsol": {"overlap_of_the_atoms'_spins": 0.89, "shells_with_the_same_sign_of_a": "8 of 8", "same_strongest_shell": true, "mean_change_in_the_largest_principal_value_percent": 25}}, "host_crystal": {"space_group": "F-43m", "primitive_cell_Å": ["1.8049 -1.8049 0.0000", "-1.8049 0.0000 -1.8049", "1.8049 1.8049 0.0000"], "supercell_matrix": [[-3, 0, 3], [-3, 0, -3], [-3, -6, -3]], "nearest_image_Å": 10.8}, "run_times": ["a rough start in PBEsol or PBEsol+U, an HSE06 relaxation, and the couplings in HSE06 and then in the three other methods, in VASP (216 atoms): 3,017 s on 16 vCPUs (AMD EPYC)."]}